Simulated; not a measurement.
{"formula": "Ca2MnRhO6", "space_group": "P2_1/m", "property": "lattice thermal conductivity", "of": {"temperature_K": 600}, "method": {"name": "the phonons' Boltzmann equation with three-phonon, four-phonon and isotope scattering but none by electrons or spins, and wave-like tunnelling between branches, on forces from r²SCAN+U", "program": "The DFT code, phono3py 4.13 and FourPhonon 1.3, with our own scripts for the force constants", "known_error": "In our test on six metals, against the lattice's part in published calculations that have the electrons' scattering, three came within 15% and three were about 2 to 4 times too high, and four carbides and nitrides that we checked for their high values were 4 to 9 times too high."}, "notes": ["The crystal is taken as perfectly ordered, and any mixing of its elements on one kind of site, as in a solid solution, would usually lower the conductivity, and greatly if their masses differ widely.", "The conductivity is a mean over directions, for the perfect lattice as it is at 0 K, whether or not that survives to this temperature.", "The force constants were fitted to the forces in 70 randomly displaced supercells, without the long-range forces of Born charges, which need a gap.", "The forces are those of the ferrimagnetic state that was calculated, at 0 K. Heat that the spins carry is left out, and so is their scattering of phonons. That scattering would lower the lattice's part, above all where the spins are disordered.", "The strongest bonds set the cubic forces' share, which says little of a loosely held atom.", "The carriers' medians are weighted by the heat that each mode carries, and that of the free path needn't be the product of the other two. These medians follow whichever modes still carry the heat, so more scattering can raise them.", "Branches are counted from the lowest at each wavevector.", "The phonons' mesh has 315 wavevectors, and a listed mode's share of the heat is that of all its equivalent wavevectors together. The modes nearest Γ also stand for the longer waves that the mesh misses, so their shares, and those of the lowest frequencies, depend on the mesh.", "Tunnelling between branches is in the conductivity, and is left out of the shares of the heat and of the medians.", "An element's sites are numbered in the order in which the structure lists them.", "The heat capacity and the diffusivity too are the vibrations' alone.", "The supercells' electrons are smeared by 0.2 eV, which weakens any anomaly that comes from the Fermi surface.", "Wavevectors q are in the reciprocal axes of the conventional cell.", "The remaining notes are on the crystal's structure and ground state.", "r²SCAN+U can choose the wrong magnetic order, or give one to a crystal that really has none."], "caution": "Some of these results are doubtful; see the notes after them.", "structure": {"cell": {"a": 5.289, "b": 7.548, "c": 5.442, "beta": 90.07}, "sites": [["Ca", "2e", 0.0191, 0.25, 0.5565], ["Ca", "2e", 0.4909, 0.25, 0.0518], ["Mn", "2a", 0, 0, 0], ["Rh", "2d", 0.5, 0, 0.5], ["O", "2e", 0.597, 0.25, 0.4726], ["O", "2e", 0.918, 0.25, 0.9768], ["O", "4f", 0.1964, 0.0462, 0.29], ["O", "4f", 0.2951, 0.0449, 0.8026]], "relaxed_in": "r²SCAN+U (U = 1.7 eV on Mn)", "starting_structure": "a calculated one from the Open Quantum Materials Database"}, "values": {"conductivity_W_per_m_K": 3.5, "conductivity_by_axis_W_per_m_K": {"a": 3.3, "b": 3.8, "c": 3.5}, "isotopically_pure_conductivity_W_per_m_K": 3.6, "conductivity_in_100_nm_grains_W_per_m_K": 3.0, "conductivity_by_axis_within_one_100_nm_grain_W_per_m_K": {"a": 2.8, "b": 3.3, "c": 3.0}, "frequency_below_which_heat_is_carried_in_100_nm_grains_cm-1": {"50%": 96, "90%": 256}, "percent_of_heat_by_the_lowest_three_branches_in_100_nm_grains": 68, "lattice_thermal_diffusivity_mm2_per_s": 0.99, "isochoric_heat_capacity_MJ_per_m3_K": 3.57, "heat_carriers": {"median_free_path_nm": 13, "median_speed_km_per_s": 3.8, "median_lifetime_ps": 2.8, "percent_of_heat_capacity_that_carries_half_the_heat": 0.62}, "frequency_below_which_heat_is_carried_cm-1": {"50%": 86, "90%": 227}, "percent_of_heat_by_frequency_cm-1": {"0 to 50": 16, "50 to 100": 44, "100 to 150": 22, "150 to 200": 6, "200 to 250": 4, "250 to 300": 3, "300 to 350": 2, "over 350": 4}, "percent_of_heat_by_branch": {"1": 24, "2": 22, "3": 27, "4": 4, "5": 3, "6": 1, "7 to 60": 19}, "modes_that_carry_the_most_heat": [{"branch": 3, "at": "q = (1/9, 0, 0)", "equivalent_wavevectors": 2, "frequency_cm-1": 51, "speed_km_per_s": 7.2, "lifetime_ps": 15, "percent_of_heat": 4.8}, {"branch": 3, "at": "q = (0, 0, 1/7)", "equivalent_wavevectors": 2, "frequency_cm-1": 64, "speed_km_per_s": 7.1, "lifetime_ps": 8.1, "percent_of_heat": 3.5}, {"branch": 3, "at": "q = (0, 1/5, 1/7)", "equivalent_wavevectors": 4, "frequency_cm-1": 96, "speed_km_per_s": 7.4, "lifetime_ps": 4.0, "percent_of_heat": 3.2}, {"branch": 3, "at": "q = (1/9, 1/5, 0)", "equivalent_wavevectors": 4, "frequency_cm-1": 84, "speed_km_per_s": 7.2, "lifetime_ps": 3.9, "percent_of_heat": 2.8}, {"branch": 1, "at": "q = (1/9, 0, 0)", "equivalent_wavevectors": 2, "frequency_cm-1": 28, "speed_km_per_s": 4.0, "lifetime_ps": 21, "percent_of_heat": 2.1}, {"branch": 3, "at": "q = (0, 1/5, 0)", "equivalent_wavevectors": 2, "frequency_cm-1": 69, "speed_km_per_s": 7.5, "lifetime_ps": 4.2, "percent_of_heat": 2.1}, {"branch": 1, "at": "q = (1/9, 1/5, 0)", "equivalent_wavevectors": 4, "frequency_cm-1": 45, "speed_km_per_s": 3.9, "lifetime_ps": 9.4, "percent_of_heat": 2.0}, {"branch": 2, "at": "q = (0, 1/5, 0)", "equivalent_wavevectors": 2, "frequency_cm-1": 40, "speed_km_per_s": 4.4, "lifetime_ps": 11, "percent_of_heat": 1.9}], "heat_capacity_weighted_anharmonic_linewidth_percent_of_frequency": 4.2, "cubic_forces_at_classical_thermal_displacements_percent_of_harmonic": 23, "four_phonon_percent_of_heat_carrying_phonons_scattering": 13, "tunnelling_percent_of_conductivity": 22}, "ground_state": {"method": "r²SCAN+U", "program": "dft", "energy_above_hull_meV_per_atom": 36, "magnetic_order": "ferrimagnetic"}, "notes_on_the_results": {"notes": ["In r²SCAN+U the crystal has no gap, or one of under 0.1 eV. Heat that electrons carry, which is most of a good metal's, is left out, and so is their scattering of phonons. In our test, InAs, InSb and black phosphorus, whose calculated gaps are under 0.1 eV, came within 13% of their measured conductivities. Cu, TiC and θ-TaN came within 15% of the lattice's part in published calculations that have that scattering, but W was 4 times as high. Al was about 2 to 3.5 times as high as published even without it. TiN, HfN, TaC and NbC, which were checked for their high values, were 4 to 9 times as high as published lattice parts.", "The conductivity would be 15% higher without four-phonon scattering, and unchanged in the relaxation-time approximation.", "Our own correction for the longest sound waves, which phono3py's mesh samples poorly, gives 13% of the conductivity.", "The grains' walls are taken to scatter every phonon. The conductivity in grains includes 0.77 W/(m K) of tunnelling, which was calculated again with the walls' scattering added to the modes' widths. The values by axis within one grain include tunnelling.", "Tunnelling isn't calculated again for the mean values without four-phonon scattering and with one isotope of each element, but is held at 0.77 W/(m K).", "By the fitted force constants, the lowest optical mode at Γ is 126 cm⁻¹, with 30% of its kinetic energy on Rh, 29% on Ca (18% on Ca1 and 11% on Ca2), 28% on O (17% on O3 and 11% on O4) and 13% on Mn; and the lowest mode of the waves that double the cell, at q = (0, 1/2, 0), is 84 cm⁻¹, moving the atoms mostly along a, with 33% of its kinetic energy on Rh, 28% on O (10% on O3), 24% on Ca (14% on Ca1 and 11% on Ca2) and 14% on Mn. A mode can be low because its atoms are heavy, so these shares needn't show which atom is held most loosely.", "At 600 K its phonons are strongly damped. Heat then also shifts their frequencies, which is left out, and can change the value by a third or more.", "A separate calculation of its harmonic spectrum, by frozen waves, found no imaginary mode at its own wavevectors.", "The remaining notes are on the crystal's structure and ground state.", "The crystal comes out as a metal with its U, which suits insulators: a U favours moments, and an order of charges or orbitals that would open a gap can be missed.", "The ground state leaves out spin–orbit coupling, which is strong on Rh, and can change or remove the moments, and with them the order and any gap."]}, "run_times": {"this_property": ["Drawing of randomly displaced supercells: 3 s on 4 vCPUs (AMD EPYC).", "r²SCAN+U single point, 74 runs (spin-polarised): from 54 s (60 atoms, 36 k-points) to 5.8 min (100 atoms, 30 k-points) on 16 vCPUs, summing to 2.8 h.", "phono3py and FourPhonon, phonon Boltzmann transport with three-phonon scattering and randomly sampled four-phonon processes, after a fit of force constants to given forces (20 atoms, 315 three-phonon q-points): 4.5 min on 16 vCPUs (Intel Xeon).", "Together these used 46 vCPU-hours."]}}